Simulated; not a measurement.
{"formula": "SrCoO3", "space_group": "Cmc2_1", "property": "orbital make-up of the electronic states", "method": {"name": "r²SCAN+U (U = 2.3 eV on Co), with Löwdin's projections of the states", "program": "our DFT code", "known_error": "In our tests on eleven compounds of Cr to Ni, VASP's U, which acts on other orbitals than our DFT code's, gave the d states 1 to 9 points more of the valence edge, in one made the lowest empty state another band's, and moved the d states' centre up by up to 0.4 eV and the anion's p down by up to 0.6 in the five where those were compared, while another choice of orbitals often changes a share by 10 to 60% of itself."}, "notes": ["Our DFT code projects the states on free atoms' orbitals, made orthogonal by Löwdin's method, and our own script averages over energy, so counts and shares are approximate.", "A shell's centre is the mean energy of the middle 80% of its filled states, over all its element's atoms, and its marks are the means around their 10% and 90% points. Its count includes its share of the bonds, so a formally empty shell has one too.", "What a shell has below the lowest energy that is counted, as in the 2s bands of N, O and F, is left out, so its count can be short.", "Energies are from the Fermi level, and states are counted down to −12 eV. A shell may have gaps between its marks, so its centre is a mean and needn't be a level. Weight in a distant band can pull a mark far out, and the centre too.", "The U lowers the filled states of the shell that it acts on and raises the empty ones, so these figures depend on its size.", "Densities of states are of both spins, and are converged to about 5%, except beside narrow peaks and in dips. Those at the Fermi level are averaged over about 0.1 eV, so beside a steep edge they take in its tail.", "The rest of the states lies in shells that aren't named, such as most elements' outer s, or in no orbital, as between the atoms. Most metals' empty p shells aren't projected on, so their neighbours' counts and shares take in part of that weight.", "The empty d shell of Sr is projected on for the shares, and not for the counts.", "The d shell of Sr is wide enough to take in part of the neighbours' states, so its weight at the Fermi level can be too high.", "The remaining notes are on the crystal's structure and ground state.", "A real form can lie above another if it is made at high pressure or temperature. DFT can also misrank two forms, as r²SCAN puts rutile above anatase, and hcp Co above bcc.", "r²SCAN+U can choose the wrong magnetic order, or give one to a crystal that really has none.", "With a U, an order of the d orbitals can distort a crystal far more than it really does."], "caution": "The crystal's structure or ground state is in some doubt; see the notes after the results.", "values": {"filled_shells": {"Co 3d": {"electrons_per_atom": 6.8, "centre_eV": -5.0, "lower_mark_eV": -7.0, "upper_mark_eV": -1.6}, "O 2p": {"electrons_per_atom": 5.1, "centre_eV": -2.54, "lower_mark_eV": -5.6, "upper_mark_eV": -0.7}}, "states_at_the_fermi_level_per_eV_per_atom": 0.099, "mean_states_per_eV_per_atom_in_ranges_from_the_fermi_level": {"−1.5 to 0 eV": 0.8, "−0.3 to 0 eV": 0.3, "0 to 0.3 eV": 0.083, "0 to 1.5 eV": 0.39}, "shares_at_the_fermi_level_percent": {"O 2p": 81, "Co 3d": 15, "Sr 4d": 1, "the rest": 3}, "states_at_the_fermi_level_per_eV_per_atom_of_its_element": {"Sr 4d": 0.003, "Co 3d": 0.075, "O 2p": 0.13}}, "structure": {"cell": {"a": 7.646, "b": 10.923, "c": 5.463}, "sites": [["Sr", "8b", 0.2455, 0.1255, 0], ["Co", "4a", 0, 0.1246, 0.4972], ["Co", "4a", 0, 0.3752, 0.001], ["O", "4a", 0, 0.0038, 0.7591], ["O", "4a", 0, 0.2518, 0.2488], ["O", "4a", 0, 0.2621, 0.7645], ["O", "4a", 0, 0.496, 0.2242], ["O", "8b", 0.2333, 0.1268, 0.5047]], "relaxed_in": "r²SCAN+U (U = 2.3 eV on Co)", "starting_structure": "a calculated one from the Materials Project"}, "ground_state": {"method": "r²SCAN+U", "program": "our DFT code", "energy_above_hull_meV_per_atom": 56, "magnetic_order": "ferromagnetic"}, "notes_on_the_results": {"notes": ["Within 1.5 eV of the Fermi level the density of states, per eV and atom and averaged over about 0.1 eV, is highest (1.15) at the lower end of that range. Within 1.5 eV of the Fermi level it is lowest (0.066) at +0.70 eV.", "The remaining notes are on the crystal's structure and ground state.", "The crystal's relaxation began in space group Amm2 with 20 atoms in the primitive cell, and didn't keep that symmetry.", "Another structure of this formula, one built by analogy with a form of BaSr₃Co₄O₁₂, in space group Pnma, lies 53 meV per atom below the crystal.", "The electrons with a U may settle in several states, and this is the lowest that a search found in this cell.", "The crystal comes out as a metal with its U, which suits insulators: a U favours moments, and an order of charges or orbitals that would open a gap can be missed."]}, "run_times": {"this_property": ["Our DFT code, r²SCAN+U single point with density of states, 2 runs (20 atoms, 252 k-points, 1,452-point k-mesh for the density of states, spin-polarised): 3.3 to 3.4 min each on 16 vCPUs (AMD EPYC).", "Of these, the runs added for the analysis of the shells (methods run: r²SCAN+U) used 53 vCPU-minutes.", "Of these, the runs added for the analysis of the Fermi level (methods run: r²SCAN+U) used 55 vCPU-minutes.", "A calculation may also rest on runs that weren't added for it."]}}